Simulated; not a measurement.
{"formula": "Sr3CaMn3TiO12", "space_group": "Pma2", "property": "effective masses", "method": {"name": "r²SCAN+U without spin–orbit coupling or phonons, as the bare bands' conductivity masses, averaged over each edge's carriers at 300 K", "program": "The DFT code and BoltzTraP2 26.3.1", "known_error": "We have no test on magnets, whose masses depend strongly on the functional and the U."}, "notes": ["A carrier's mass is the harmonic mean over directions.", "The distance to the next band is the least at one k-point, among the states within 0.1 eV of the edge.", "The moments are held in their order, which a real crystal may have lost at 300 K. Another order, even of nearly the same energy, can halve or double a heavy mass.", "The calculated cell is nearly 8 copies of a smaller one. That folds the bands, so the next band can be the same one, brought from another wavevector.", "These masses can depend strongly on the U, and with the same U two codes differed by a quarter in one of our tests. Real carriers in such a crystal may hop as small polarons, which are left out.", "The remaining notes are on the crystal's structure and ground state.", "In our tests on oxides, the gap in r²SCAN with a U missed measured ones by 0.5 eV on average, and was about as often too wide as too narrow.", "r²SCAN+U can choose the wrong magnetic order, or give one to a crystal that really has none."], "caution": "Some of these results are doubtful; see the notes after them.", "structure": {"cell": {"a": 7.605, "b": 7.594, "c": 7.659}, "sites": [["Sr", "2c", 0.25, 0.2474, 0.0007], ["Sr", "2c", 0.25, 0.2471, 0.4941], ["Sr", "2c", 0.25, 0.7518, 0], ["Ca", "2c", 0.25, 0.7543, 0.492], ["Mn", "2a", 0, 0, 0.2487], ["Mn", "2a", 0, 0, 0.7451], ["Mn", "2b", 0, 0.5, 0.2482], ["Ti", "2b", 0, 0.5, 0.7441], ["O", "2a", 0, 0, 0.4965], ["O", "2a", 0, 0, 0.9983], ["O", "2b", 0, 0.5, 0.0017], ["O", "2b", 0, 0.5, 0.4925], ["O", "2c", 0.25, 0.53, 0.7406], ["O", "2c", 0.25, 0.478, 0.2476], ["O", "2c", 0.25, 0.9642, 0.7392], ["O", "2c", 0.25, 1.0204, 0.2483], ["O", "4d", -0.0285, 0.7549, 0.7475], ["O", "4d", 0.0257, 0.7507, 0.254]], "relaxed_in": "r²SCAN+U (U = 1.7 eV on Mn and 1.4 eV on Ti)", "starting_structure": "a calculated one from the Materials Project"}, "values": {"electron_mass_mₑ": 0.45, "electron_masses_by_direction_mₑ": {"along a": 0.27, "along b": 0.42, "along c": 1.7}, "electron_density_of_states_mass_mₑ": 1.2, "effective_density_of_conduction_states_at_300_K_per_cm3": 3.2e+19, "distance_to_the_next_conduction_band_of_its_spin_eV": 0.05, "hole_mass_mₑ": 1.8, "hole_masses_by_direction_mₑ": {"along c": 1.0, "along a": 2.4, "along b": 3.3}, "hole_density_of_states_mass_mₑ": 4.4, "effective_density_of_valence_states_at_300_K_per_cm3": 2.3e+20, "distance_to_the_next_valence_band_of_its_spin_eV": 0.0}, "ground_state": {"method": "r²SCAN+U", "program": "dft", "energy_above_hull_meV_per_atom": 35, "magnetic_order": "antiferromagnetic"}, "notes_on_the_results": {"notes": ["The gap of these bands, 0.87 eV, is well under HSE06's, 1.91, but HSE06 can overstate the gaps of such compounds, so either may be the nearer."]}, "run_times": {"this_property": ["r²SCAN+U single point with band energies, 8 runs (40 atoms, 96 k-points, spin-polarised): from 54 s (bands at 46 k-points) to 10 min (bands at 256 k-points) on 16 vCPUs, summing to 29 min.", "BoltzTraP2, band interpolation and Boltzmann transport (40 atoms, 26 bands, 800 irreducible k-points): 27 s on 4 vCPUs (Intel Xeon).", "Together these used 7.6 vCPU-hours."]}}